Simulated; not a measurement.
{"material": "amorphous Si₀.₈La₀.₂O₁.₁₆N₀.₅ on GaN", "family": "amorphous insulators on GaN and silicon carbide", "design": {"channel": "GaN", "host": "Si", "guest": "La", "share": 0.2, "nitrogen": 0.3}, "what": "one periodic stack of amorphous Si₀.₈La₀.₂O₁.₁₆N₀.₅ and GaN(0001), with two interfaces", "formula": "Ga120La9H18N145O57Si36", "method": "Quenched from the melt with the learned potential PET-MAD, and partly relaxed in r²SCAN with the channel's inner planes held. The barriers use this stack's line-up, HSE06 edges for the channel, and dielectric-dependent PBE0 edges for the vibrating glass. The channel is two mirrored halves, whose backs are capped with hydrogen and face each other across a gap.", "check_against_measurements": {"summary": "Barriers for holes were compared with 18 photoemission values from three groups, mostly of simple oxides on GaN. A change of insulator within one group's values was 0.63 eV off, against 1.03 eV for predicting no change, but among the metal oxides alone it was hardly better than predicting no change. Barriers for electrons failed the same check (1.6 eV off, no better than no change), and oxynitrides, the interface's own dipole and the other properties are unchecked.", "properties": {"barrier for holes": {"bar": "missed, with an error in a change of 0.63 eV, where 0.5 was allowed and predicting no change gives 1.03", "least_change_taken_as_resolved": "0.65 eV"}}, "failed": {"barrier for electrons": "an error in a change of 1.63 eV, against a bar of 0.50 and 1.60 for predicting no change"}}, "known_limit": "Against 12 measured cases on GaN and SiC, ten of this method's conduction edges were within about 0.8 eV, as often high as low. MgO's was about 3 eV too low, and that of an oxide of Al and Ti 1.5 eV too high. So a change in the barrier for electrons between insulators was no better than predicting none.", "caveats": ["By our own rule, a cell is partly crystallised if its cations' strongest Bragg peak is over half a perfect crystal's. Glassy ones have 0.15 to 0.4 of it, and some lie between.", "The hybrid's gaps of these glasses can miss those of real films by about 2 eV either way. Silica's is 9.9 eV against a measured 8.9 (Afanas'ev and Stesmans, 2000), and MgO's barriers on GaN are 2.3 eV for holes and 0.1 for electrons, against a measured 1.2 and 2.8 (Supardan and colleagues, 2019)."], "against_photoemission": "This very pair wasn't compared. In the check's SiO₂ on GaN, the barrier for holes is within 0.1 eV of the median of 2 series of measurements (whose values span 1.2 eV). Nitrogen moves the valence edge, and this design may miss by another amount.", "quench_ps": 13.8, "partly_crystallised": false, "strongest_bragg_peak_of_the_cations": 0.205, "barriers_ev": {"electrons": 2.255, "holes": 0.671}, "r2scan_gap_at_one_k_point_ev": 1.722, "largest_force_left_ev_angstrom": 0.052, "structure_from_learned_potential": {"lattice_angstrom": [[9.567, 5.524, 0.0], [-9.567, 5.524, 0.0], [0.0, 0.0, 47.205]], "sites_fractional": [["Ga", 0.0037, 0.521, 0.5999], ["Ga", 0.1696, 0.8395, 0.5913], ["Ga", 0.9958, 0.0022, 0.5942], ["Ga", 0.1654, 0.3381, 0.592], ["Ga", 0.3383, 0.6669, 0.5961], ["Ga", 0.3348, 0.1704, 0.5861], ["Ga", 0.4995, 0.5028, 0.5912], ["Ga", 0.6677, 0.8414, 0.5965], ["Ga", 0.5025, 0.0006, 0.5914], ["Ga", 0.6681, 0.335, 0.5941], ["Ga", 0.8376, 0.677, 0.5953], ["Ga", 0.8338, 0.1711, 0.5966], ["N", 0.1726, 0.6708, 0.5813], ["N", 0.3379, 0.0054, 0.5792], ["N", 0.1661, 0.1689, 0.5805], ["N", 0.3339, 0.5006, 0.5787], ["N", 0.5008, 0.8331, 0.5804], ["N", 0.5032, 0.3371, 0.5792], ["N", 0.6677, 0.6728, 0.5825], ["N", 0.8306, 0.0052, 0.5803], ["N", 0.6702, 0.1711, 0.5801], ["N", 0.8332, 0.5061, 0.5822], ["N", 0.0008, 0.8407, 0.5792], ["N", 0.9973, 0.3431, 0.5833], ["Ga", 0.1671, 0.6652, 0.5401], ["Ga", 0.3339, 0.9988, 0.5377], ["Ga", 0.1642, 0.1664, 0.5384], ["Ga", 0.3333, 0.5008, 0.5384], ["Ga", 0.5002, 0.8318, 0.5395], ["Ga", 0.5026, 0.3353, 0.5378], ["Ga", 0.6683, 0.6691, 0.54], ["Ga", 0.832, 0.0007, 0.5396], ["Ga", 0.6683, 0.1676, 0.5392], ["Ga", 0.8348, 0.5014, 0.5404], ["Ga", 0.9993, 0.8342, 0.5388], ["Ga", 0.9977, 0.335, 0.5407], ["N", 0.0, 0.5, 0.5258], ["N", 0.1667, 0.8333, 0.5258], ["N", 0.0, 0.0, 0.5258], ["N", 0.1667, 0.3333, 0.5258], ["N", 0.3333, 0.6667, 0.5258], ["N", 0.3333, 0.1667, 0.5258], ["N", 0.5, 0.5, 0.5258], ["N", 0.6667, 0.8333, 0.5258], ["N", 0.5, 0.0, 0.5258], ["N", 0.6667, 0.3333, 0.5258], ["N", 0.8333, 0.6667, 0.5258], ["N", 0.8333, 0.1667, 0.5258], ["Ga", 0.0, 0.5, 0.4843], ["Ga", 0.1667, 0.8333, 0.4843], ["Ga", 0.0, 0.0, 0.4843], ["Ga", 0.1667, 0.3333, 0.4843], ["Ga", 0.3333, 0.6667, 0.4843], ["Ga", 0.3333, 0.1667, 0.4843], ["Ga", 0.5, 0.5, 0.4843], ["Ga", 0.6667, 0.8333, 0.4843], ["Ga", 0.5, 0.0, 0.4843], ["Ga", 0.6667, 0.3333, 0.4843], ["Ga", 0.8333, 0.6667, 0.4843], ["Ga", 0.8333, 0.1667, 0.4843], ["N", 0.1667, 0.6667, 0.4708], ["N", 0.3333, 1.0, 0.4708], ["N", 0.1667, 0.1667, 0.4708], ["N", 0.3333, 0.5, 0.4708], ["N", 0.5, 0.8333, 0.4708], ["N", 0.5, 0.3333, 0.4708], ["N", 0.6667, 0.6667, 0.4708], ["N", 0.8333, 1.0, 0.4708], ["N", 0.6667, 0.1667, 0.4708], ["N", 0.8333, 0.5, 0.4708], ["N", 0.0, 0.8333, 0.4708], ["N", 1.0, 0.3333, 0.4708], ["Ga", 0.1667, 0.6667, 0.4293], ["Ga", 0.3333, 1.0, 0.4293], ["Ga", 0.1667, 0.1667, 0.4293], ["Ga", 0.3333, 0.5, 0.4293], ["Ga", 0.5, 0.8333, 0.4293], ["Ga", 0.5, 0.3333, 0.4293], ["Ga", 0.6667, 0.6667, 0.4293], ["Ga", 0.8333, 1.0, 0.4293], ["Ga", 0.6667, 0.1667, 0.4293], ["Ga", 0.8333, 0.5, 0.4293], ["Ga", 0.0, 0.8333, 0.4293], ["Ga", 1.0, 0.3333, 0.4293], ["N", 0.0, 0.5, 0.4158], ["N", 0.1667, 0.8333, 0.4158], ["N", 0.0, 0.0, 0.4158], ["N", 0.1667, 0.3333, 0.4158], ["N", 0.3333, 0.6667, 0.4158], ["N", 0.3333, 0.1667, 0.4158], ["N", 0.5, 0.5, 0.4158], ["N", 0.6667, 0.8333, 0.4158], ["N", 0.5, 0.0, 0.4158], ["N", 0.6667, 0.3333, 0.4158], ["N", 0.8333, 0.6667, 0.4158], ["N", 0.8333, 0.1667, 0.4158], ["Ga", 0.0, 0.5, 0.3743], ["Ga", 0.1667, 0.8333, 0.3743], ["Ga", 0.0, 0.0, 0.3743], ["Ga", 0.1667, 0.3333, 0.3743], ["Ga", 0.3333, 0.6667, 0.3743], ["Ga", 0.3333, 0.1667, 0.3743], ["Ga", 0.5, 0.5, 0.3743], ["Ga", 0.6667, 0.8333, 0.3743], ["Ga", 0.5, 0.0, 0.3743], ["Ga", 0.6667, 0.3333, 0.3743], ["Ga", 0.8333, 0.6667, 0.3743], ["Ga", 0.8333, 0.1667, 0.3743], ["N", 0.1667, 0.6667, 0.3607], ["N", 0.3333, 1.0, 0.3607], ["N", 0.1667, 0.1667, 0.3607], ["N", 0.3333, 0.5, 0.3607], ["N", 0.5, 0.8333, 0.3607], ["N", 0.5, 0.3333, 0.3607], ["N", 0.6667, 0.6667, 0.3607], ["N", 0.8333, 1.0, 0.3607], ["N", 0.6667, 0.1667, 0.3607], ["N", 0.8333, 0.5, 0.3607], ["N", 0.0, 0.8333, 0.3607], ["N", 1.0, 0.3333, 0.3607], ["H", 0.3333, 1.0, 0.3391], ["H", 0.1667, 0.1667, 0.3391], ["H", 0.3333, 0.5, 0.3391], ["H", 0.5, 0.8333, 0.3391], ["H", 0.6667, 0.6667, 0.3391], ["H", 0.6667, 0.1667, 0.3391], ["H", 0.8333, 0.5, 0.3391], ["H", 0.0, 0.8333, 0.3391], ["H", 1.0, 0.3333, 0.3391], ["Ga", 0.999, 0.5, 1.0], ["Ga", 0.1742, 0.8361, 0.9956], ["Ga", 0.0032, 0.0003, 0.0003], ["Ga", 0.165, 0.3309, 0.9983], ["Ga", 0.3321, 0.6655, 0.9993], ["Ga", 0.3291, 0.1636, 0.0003], ["Ga", 0.501, 0.4986, 0.0066], ["Ga", 0.6686, 0.8337, 0.0034], ["Ga", 0.5019, 0.9985, 0.0019], ["Ga", 0.6686, 0.3275, 0.0022], ["Ga", 0.8305, 0.6599, 0.9999], ["Ga", 0.8334, 0.1608, 0.9951], ["N", 0.1669, 0.6678, 0.0127], ["N", 0.3352, 0.0007, 0.014], ["N", 0.1659, 0.1673, 0.0142], ["N", 0.3335, 0.4995, 0.013], ["N", 0.5011, 0.8294, 0.0142], ["N", 0.4999, 0.3305, 0.0131], ["N", 0.6669, 0.6673, 0.0144], ["N", 0.8344, 0.998, 0.0136], ["N", 0.6706, 0.162, 0.0137], ["N", 0.8315, 0.4971, 0.0153], ["N", 0.0021, 0.8296, 0.0111], ["N", 0.9967, 0.3296, 0.0117], ["Ga", 0.1662, 0.6676, 0.0542], ["Ga", 0.3327, 0.9993, 0.0549], ["Ga", 0.1665, 0.1672, 0.0551], ["Ga", 0.3311, 0.4999, 0.0553], ["Ga", 0.4995, 0.8325, 0.0556], ["Ga", 0.4998, 0.331, 0.0558], ["Ga", 0.6684, 0.668, 0.0564], ["Ga", 0.8345, 0.0015, 0.0551], ["Ga", 0.6683, 0.1656, 0.0549], ["Ga", 0.8339, 0.4999, 0.0556], ["Ga", 0.0016, 0.833, 0.0538], ["Ga", 0.9986, 0.3322, 0.0537], ["N", 0.0, 0.5, 0.0686], ["N", 0.1667, 0.8333, 0.0686], ["N", 0.0, 0.0, 0.0686], ["N", 0.1667, 0.3333, 0.0686], ["N", 0.3333, 0.6667, 0.0686], ["N", 0.3333, 0.1667, 0.0686], ["N", 0.5, 0.5, 0.0686], ["N", 0.6667, 0.8333, 0.0686], ["N", 0.5, 0.0, 0.0686], ["N", 0.6667, 0.3333, 0.0686], ["N", 0.8333, 0.6667, 0.0686], ["N", 0.8333, 0.1667, 0.0686], ["Ga", 0.0, 0.5, 0.11], ["Ga", 0.1667, 0.8333, 0.11], ["Ga", 0.0, 0.0, 0.11], ["Ga", 0.1667, 0.3333, 0.11], ["Ga", 0.3333, 0.6667, 0.11], ["Ga", 0.3333, 0.1667, 0.11], ["Ga", 0.5, 0.5, 0.11], ["Ga", 0.6667, 0.8333, 0.11], ["Ga", 0.5, 0.0, 0.11], ["Ga", 0.6667, 0.3333, 0.11], ["Ga", 0.8333, 0.6667, 0.11], ["Ga", 0.8333, 0.1667, 0.11], ["N", 0.1667, 0.6667, 0.1236], ["N", 0.3333, 1.0, 0.1236], ["N", 0.1667, 0.1667, 0.1236], ["N", 0.3333, 0.5, 0.1236], ["N", 0.5, 0.8333, 0.1236], ["N", 0.5, 0.3333, 0.1236], ["N", 0.6667, 0.6667, 0.1236], ["N", 0.8333, 1.0, 0.1236], ["N", 0.6667, 0.1667, 0.1236], ["N", 0.8333, 0.5, 0.1236], ["N", 0.0, 0.8333, 0.1236], ["N", 1.0, 0.3333, 0.1236], ["Ga", 0.1667, 0.6667, 0.1651], ["Ga", 0.3333, 1.0, 0.1651], ["Ga", 0.1667, 0.1667, 0.1651], ["Ga", 0.3333, 0.5, 0.1651], ["Ga", 0.5, 0.8333, 0.1651], ["Ga", 0.5, 0.3333, 0.1651], ["Ga", 0.6667, 0.6667, 0.1651], ["Ga", 0.8333, 1.0, 0.1651], ["Ga", 0.6667, 0.1667, 0.1651], ["Ga", 0.8333, 0.5, 0.1651], ["Ga", 0.0, 0.8333, 0.1651], ["Ga", 1.0, 0.3333, 0.1651], ["N", 0.0, 0.5, 0.1786], ["N", 0.1667, 0.8333, 0.1786], ["N", 0.0, 0.0, 0.1786], ["N", 0.1667, 0.3333, 0.1786], ["N", 0.3333, 0.6667, 0.1786], ["N", 0.3333, 0.1667, 0.1786], ["N", 0.5, 0.5, 0.1786], ["N", 0.6667, 0.8333, 0.1786], ["N", 0.5, 0.0, 0.1786], ["N", 0.6667, 0.3333, 0.1786], ["N", 0.8333, 0.6667, 0.1786], ["N", 0.8333, 0.1667, 0.1786], ["Ga", 0.0, 0.5, 0.2201], ["Ga", 0.1667, 0.8333, 0.2201], ["Ga", 0.0, 0.0, 0.2201], ["Ga", 0.1667, 0.3333, 0.2201], ["Ga", 0.3333, 0.6667, 0.2201], ["Ga", 0.3333, 0.1667, 0.2201], ["Ga", 0.5, 0.5, 0.2201], ["Ga", 0.6667, 0.8333, 0.2201], ["Ga", 0.5, 0.0, 0.2201], ["Ga", 0.6667, 0.3333, 0.2201], ["Ga", 0.8333, 0.6667, 0.2201], ["Ga", 0.8333, 0.1667, 0.2201], ["N", 0.1667, 0.6667, 0.2336], ["N", 0.3333, 1.0, 0.2336], ["N", 0.1667, 0.1667, 0.2336], ["N", 0.3333, 0.5, 0.2336], ["N", 0.5, 0.8333, 0.2336], ["N", 0.5, 0.3333, 0.2336], ["N", 0.6667, 0.6667, 0.2336], ["N", 0.8333, 1.0, 0.2336], ["N", 0.6667, 0.1667, 0.2336], ["N", 0.8333, 0.5, 0.2336], ["N", 0.0, 0.8333, 0.2336], ["N", 1.0, 0.3333, 0.2336], ["H", 0.3333, 1.0, 0.2552], ["H", 0.1667, 0.1667, 0.2552], ["H", 0.3333, 0.5, 0.2552], ["H", 0.5, 0.8333, 0.2552], ["H", 0.6667, 0.6667, 0.2552], ["H", 0.6667, 0.1667, 0.2552], ["H", 0.8333, 0.5, 0.2552], ["H", 0.0, 0.8333, 0.2552], ["H", 1.0, 0.3333, 0.2552], ["Si", 0.2682, 0.031, 0.9401], ["N", 0.8867, 0.1778, 0.7798], ["O", 0.0152, 0.6568, 0.8325], ["N", 0.0378, 0.6104, 0.8853], ["O", 0.3404, 0.6948, 0.9613], ["N", 0.5063, 0.5313, 0.8585], ["Si", 0.8054, 0.268, 0.7829], ["Si", 0.0229, 0.7394, 0.6449], ["N", 0.9098, 0.0016, 0.9087], ["Si", 0.0906, 0.7524, 0.8617], ["Si", 0.6692, 0.4859, 0.7043], ["O", 0.2936, 0.0971, 0.7605], ["O", 0.798, 0.3477, 0.8711], ["Si", 0.2514, 0.1013, 0.7288], ["O", 0.5018, 0.1029, 0.868], ["N", 0.3077, 0.4463, 0.6791], ["N", 0.0002, 0.8396, 0.87], ["Si", 0.266, 0.5535, 0.7968], ["Si", 0.8357, 0.7492, 0.8562], ["O", 0.1794, 0.3465, 0.9605], ["Si", 0.7478, 0.6929, 0.9378], ["N", 0.6214, 0.2904, 0.6334], ["Si", 0.8078, 0.9948, 0.8801], ["Si", 0.4347, 0.1805, 0.8882], ["Si", 0.5386, 0.8076, 0.7926], ["Si", 0.496, 0.0228, 0.7985], ["O", 0.533, 0.3471, 0.8913], ["Si", 0.8007, 0.3799, 0.7223], ["O", 0.5887, 0.5491, 0.7208], ["O", 0.3045, 0.159, 0.962], ["O", 0.1618, 0.8614, 0.6288], ["La", 0.4538, 0.4778, 0.7588], ["N", 0.04, 0.4277, 0.8462], ["O", 0.5073, 0.9745, 0.9632], ["O", 0.4197, 0.1181, 0.9199], ["La", 0.8617, 0.0168, 0.7457], ["O", 0.1868, 0.3644, 0.6304], ["Si", 0.0031, 0.9083, 0.9042], ["O", 0.5195, 0.0012, 0.63], ["O", 0.226, 0.3246, 0.8544], ["O", 0.6963, 0.8782, 0.636], ["O", 0.4216, 0.9466, 0.768], ["O", 0.8116, 0.3598, 0.7555], ["O", 0.7308, 0.8227, 0.9523], ["O", 0.6604, 0.503, 0.6702], ["O", 0.8414, 0.8295, 0.7688], ["O", 0.4243, 0.3075, 0.7939], ["Si", 0.3373, 0.483, 0.6443], ["Si", 0.5951, 0.5171, 0.885], ["La", 0.1492, 0.2465, 0.9218], ["O", 0.6788, 0.5492, 0.7851], ["Si", 0.0098, 0.5174, 0.8204], ["O", 0.5787, 0.1009, 0.6767], ["Si", 0.8121, 0.4763, 0.9523], ["O", 0.8352, 0.7341, 0.8223], ["La", 0.4894, 0.8082, 0.6701], ["O", 0.6178, 0.8935, 0.7623], ["O", 0.3328, 0.579, 0.8282], ["O", 0.1522, 0.0873, 0.8043], ["O", 0.8969, 0.7633, 0.9213], ["N", 0.2369, 0.8794, 0.9565], ["O", 0.6368, 0.1817, 0.7932], ["N", 0.621, 0.3117, 0.713], ["O", 0.2783, 0.799, 0.6754], ["Si", 0.3453, 0.0226, 0.8493], ["N", 0.287, 0.566, 0.8828], ["N", 0.8801, 0.1345, 0.858], ["Si", 0.8565, 0.506, 0.8867], ["O", 0.7614, 0.8417, 0.8642], ["N", 0.0139, 0.5753, 0.64], ["O", 0.3942, 0.6748, 0.7777], ["O", 0.9668, 0.5183, 0.9625], ["La", 0.0609, 0.2156, 0.8184], ["O", 0.5946, 0.072, 0.7284], ["Si", 0.6384, 0.148, 0.6444], ["N", 0.1585, 0.0228, 0.9155], ["Si", 0.9132, 0.2925, 0.8668], ["N", 0.2611, 0.8546, 0.8572], ["N", 0.5229, 0.9081, 0.8166], ["O", 0.4187, 0.2704, 0.6704], ["Si", 0.839, 0.0161, 0.6489], ["N", 0.3855, 0.0693, 0.8145], ["O", 0.8908, 0.3334, 0.7036], ["La", 0.4563, 0.8117, 0.8706], ["O", 0.6939, 0.3197, 0.9632], ["N", 0.7585, 0.5911, 0.963], ["O", 0.9966, 0.0143, 0.9616], ["O", 0.3047, 0.1309, 0.8658], ["O", 0.8319, 0.5393, 0.7141], ["N", 0.3833, 0.6437, 0.6334], ["Si", 0.7558, 0.7171, 0.7926], ["N", 0.8175, 0.1131, 0.9556], ["Si", 0.5293, 0.139, 0.7062], ["Si", 0.231, 0.9017, 0.6859], ["O", 0.469, 0.4452, 0.6309], ["O", 0.2344, 0.4069, 0.7837], ["O", 0.1267, 0.5669, 0.7956], ["O", 0.6214, 0.603, 0.915], ["Si", 0.0292, 0.9962, 0.6862], ["O", 0.6195, 0.7285, 0.802], ["O", 0.7978, 0.4537, 0.9182], ["O", 0.0818, 0.0167, 0.7218], ["Si", 0.5044, 0.9166, 0.7428], ["N", 0.8738, 0.9919, 0.6836], ["O", 0.3095, 0.2678, 0.7207], ["O", 0.667, 0.9787, 0.8935], ["O", 0.0126, 0.3559, 0.8964], ["N", 0.7626, 0.5754, 0.8702], ["N", 0.8056, 0.1622, 0.6394], ["Si", 0.5498, 0.3756, 0.6507], ["O", 0.9759, 0.0464, 0.6305], ["O", 0.855, 0.402, 0.8075], ["N", 0.0661, 0.8599, 0.6774], ["O", 0.4114, 0.8641, 0.9152], ["O", 0.8772, 0.7222, 0.6329], ["N", 0.3387, 0.0416, 0.7069], ["La", 0.0278, 0.402, 0.6645], ["Si", 0.8576, 0.9921, 0.9452], ["Si", 0.1183, 0.5104, 0.8799], ["O", 0.4442, 0.801, 0.7192], ["Si", 0.3063, 0.14, 0.7942], ["O", 0.1567, 0.1507, 0.6761], ["Si", 0.3647, 0.8389, 0.9478], ["La", 0.647, 0.1251, 0.9272], ["Si", 0.337, 0.4879, 0.8567], ["Si", 0.2966, 0.293, 0.6859], ["La", 0.6228, 0.3942, 0.8222]]}, "structure_after_r2scan": {"lattice_angstrom": [[9.567, 5.524, 0.0], [-9.567, 5.524, 0.0], [0.0, 0.0, 47.205]], "sites_fractional": [["Ga", 0.0041, 0.5191, 0.6003], ["Ga", 0.1694, 0.8372, 0.5917], ["Ga", 0.9961, 0.0007, 0.5942], ["Ga", 0.1659, 0.3359, 0.5922], ["Ga", 0.3389, 0.6639, 0.5968], ["Ga", 0.3345, 0.1684, 0.587], ["Ga", 0.5004, 0.5007, 0.5922], ["Ga", 0.6679, 0.8392, 0.5966], ["Ga", 0.5025, 0.9987, 0.5919], ["Ga", 0.668, 0.3325, 0.595], ["Ga", 0.8378, 0.6747, 0.5956], ["Ga", 0.8333, 0.1684, 0.5972], ["N", 0.1732, 0.6691, 0.5815], ["N", 0.3377, 0.0036, 0.5795], ["N", 0.1661, 0.167, 0.5804], ["N", 0.3352, 0.4987, 0.579], ["N", 0.5008, 0.8311, 0.5808], ["N", 0.5034, 0.3352, 0.5797], ["N", 0.6678, 0.6707, 0.5826], ["N", 0.8307, 0.0036, 0.5804], ["N", 0.6701, 0.1695, 0.5804], ["N", 0.833, 0.5038, 0.5824], ["N", 0.0008, 0.8388, 0.5794], ["N", 0.9975, 0.341, 0.5836], ["Ga", 0.1674, 0.665, 0.5403], ["Ga", 0.3339, 0.9987, 0.538], ["Ga", 0.1644, 0.1663, 0.5385], ["Ga", 0.3336, 0.5008, 0.5387], ["Ga", 0.5001, 0.8315, 0.5398], ["Ga", 0.5026, 0.3352, 0.5382], ["Ga", 0.6682, 0.6688, 0.5402], ["Ga", 0.8319, 0.0006, 0.5397], ["Ga", 0.6684, 0.1676, 0.5395], ["Ga", 0.8346, 0.5011, 0.5407], ["Ga", 0.9993, 0.834, 0.539], ["Ga", 0.9976, 0.3349, 0.541], ["N", 0.0, 0.5, 0.5258], ["N", 0.1667, 0.8333, 0.5258], ["N", 0.0, 0.0, 0.5258], ["N", 0.1667, 0.3333, 0.5258], ["N", 0.3333, 0.6667, 0.5258], ["N", 0.3333, 0.1667, 0.5258], ["N", 0.5, 0.5, 0.5258], ["N", 0.6667, 0.8333, 0.5258], ["N", 0.5, 0.0, 0.5258], ["N", 0.6667, 0.3333, 0.5258], ["N", 0.8333, 0.6667, 0.5258], ["N", 0.8333, 0.1667, 0.5258], ["Ga", 0.0, 0.5, 0.4843], ["Ga", 0.1667, 0.8333, 0.4843], ["Ga", 0.0, 0.0, 0.4843], ["Ga", 0.1667, 0.3333, 0.4843], ["Ga", 0.3333, 0.6667, 0.4843], ["Ga", 0.3333, 0.1667, 0.4843], ["Ga", 0.5, 0.5, 0.4843], ["Ga", 0.6667, 0.8333, 0.4843], ["Ga", 0.5, 0.0, 0.4843], ["Ga", 0.6667, 0.3333, 0.4843], ["Ga", 0.8333, 0.6667, 0.4843], ["Ga", 0.8333, 0.1667, 0.4843], ["N", 0.1667, 0.6667, 0.4708], ["N", 0.3333, 1.0, 0.4708], ["N", 0.1667, 0.1667, 0.4708], ["N", 0.3333, 0.5, 0.4708], ["N", 0.5, 0.8333, 0.4708], ["N", 0.5, 0.3333, 0.4708], ["N", 0.6667, 0.6667, 0.4708], ["N", 0.8333, 1.0, 0.4708], ["N", 0.6667, 0.1667, 0.4708], ["N", 0.8333, 0.5, 0.4708], ["N", 0.0, 0.8333, 0.4708], ["N", 1.0, 0.3333, 0.4708], ["Ga", 0.1667, 0.6667, 0.4293], ["Ga", 0.3333, 1.0, 0.4293], ["Ga", 0.1667, 0.1667, 0.4293], ["Ga", 0.3333, 0.5, 0.4293], ["Ga", 0.5, 0.8333, 0.4293], ["Ga", 0.5, 0.3333, 0.4293], ["Ga", 0.6667, 0.6667, 0.4293], ["Ga", 0.8333, 1.0, 0.4293], ["Ga", 0.6667, 0.1667, 0.4293], ["Ga", 0.8333, 0.5, 0.4293], ["Ga", 0.0, 0.8333, 0.4293], ["Ga", 1.0, 0.3333, 0.4293], ["N", 0.0, 0.5, 0.4158], ["N", 0.1667, 0.8333, 0.4158], ["N", 0.0, 0.0, 0.4158], ["N", 0.1667, 0.3333, 0.4158], ["N", 0.3333, 0.6667, 0.4158], ["N", 0.3333, 0.1667, 0.4158], ["N", 0.5, 0.5, 0.4158], ["N", 0.6667, 0.8333, 0.4158], ["N", 0.5, 0.0, 0.4158], ["N", 0.6667, 0.3333, 0.4158], ["N", 0.8333, 0.6667, 0.4158], ["N", 0.8333, 0.1667, 0.4158], ["Ga", 0.0, 0.5, 0.3743], ["Ga", 0.1667, 0.8333, 0.3743], ["Ga", 0.0, 0.0, 0.3743], ["Ga", 0.1667, 0.3333, 0.3743], ["Ga", 0.3333, 0.6667, 0.3743], ["Ga", 0.3333, 0.1667, 0.3743], ["Ga", 0.5, 0.5, 0.3743], ["Ga", 0.6667, 0.8333, 0.3743], ["Ga", 0.5, 0.0, 0.3743], ["Ga", 0.6667, 0.3333, 0.3743], ["Ga", 0.8333, 0.6667, 0.3743], ["Ga", 0.8333, 0.1667, 0.3743], ["N", 0.1667, 0.6667, 0.3607], ["N", 0.3333, 1.0, 0.3607], ["N", 0.1667, 0.1667, 0.3607], ["N", 0.3333, 0.5, 0.3607], ["N", 0.5, 0.8333, 0.3607], ["N", 0.5, 0.3333, 0.3607], ["N", 0.6667, 0.6667, 0.3607], ["N", 0.8333, 1.0, 0.3607], ["N", 0.6667, 0.1667, 0.3607], ["N", 0.8333, 0.5, 0.3607], ["N", 0.0, 0.8333, 0.3607], ["N", 1.0, 0.3333, 0.3607], ["H", 0.3333, 1.0, 0.3391], ["H", 0.1667, 0.1667, 0.3391], ["H", 0.3333, 0.5, 0.3391], ["H", 0.5, 0.8333, 0.3391], ["H", 0.6667, 0.6667, 0.3391], ["H", 0.6667, 0.1667, 0.3391], ["H", 0.8333, 0.5, 0.3391], ["H", 0.0, 0.8333, 0.3391], ["H", 1.0, 0.3333, 0.3391], ["Ga", 0.9969, 0.4983, 0.9993], ["Ga", 0.1711, 0.8364, 0.9958], ["Ga", 0.0007, 0.0004, 0.0008], ["Ga", 0.1639, 0.3302, 0.9977], ["Ga", 0.3305, 0.6653, 0.9992], ["Ga", 0.3271, 0.1622, 0.0006], ["Ga", 0.5006, 0.4982, 0.0058], ["Ga", 0.6684, 0.8327, 0.0016], ["Ga", 0.4993, 0.9972, 0.0023], ["Ga", 0.6662, 0.3262, 0.0027], ["Ga", 0.8296, 0.6585, 0.0007], ["Ga", 0.8301, 0.1589, 0.9956], ["N", 0.1641, 0.6669, 0.0125], ["N", 0.3329, 0.9992, 0.0143], ["N", 0.1645, 0.1671, 0.0144], ["N", 0.3328, 0.4993, 0.0129], ["N", 0.501, 0.8286, 0.0139], ["N", 0.498, 0.3297, 0.0135], ["N", 0.6658, 0.6671, 0.0145], ["N", 0.832, 0.9968, 0.0141], ["N", 0.6681, 0.1608, 0.0141], ["N", 0.8308, 0.4955, 0.0156], ["N", 0.0004, 0.8296, 0.0116], ["N", 0.9956, 0.329, 0.0117], ["Ga", 0.1655, 0.6673, 0.0539], ["Ga", 0.3324, 0.9992, 0.055], ["Ga", 0.1661, 0.1673, 0.055], ["Ga", 0.3311, 0.4998, 0.0549], ["Ga", 0.5001, 0.8324, 0.0552], ["Ga", 0.4995, 0.3312, 0.0556], ["Ga", 0.668, 0.6683, 0.0561], ["Ga", 0.8335, 0.0009, 0.0549], ["Ga", 0.668, 0.1653, 0.055], ["Ga", 0.8341, 0.4997, 0.0557], ["Ga", 0.0015, 0.8332, 0.0539], ["Ga", 0.9985, 0.3322, 0.0534], ["N", 0.0, 0.5, 0.0686], ["N", 0.1667, 0.8333, 0.0686], ["N", 0.0, 0.0, 0.0686], ["N", 0.1667, 0.3333, 0.0686], ["N", 0.3333, 0.6667, 0.0686], ["N", 0.3333, 0.1667, 0.0686], ["N", 0.5, 0.5, 0.0686], ["N", 0.6667, 0.8333, 0.0686], ["N", 0.5, 0.0, 0.0686], ["N", 0.6667, 0.3333, 0.0686], ["N", 0.8333, 0.6667, 0.0686], ["N", 0.8333, 0.1667, 0.0686], ["Ga", 0.0, 0.5, 0.11], ["Ga", 0.1667, 0.8333, 0.11], ["Ga", 0.0, 0.0, 0.11], ["Ga", 0.1667, 0.3333, 0.11], ["Ga", 0.3333, 0.6667, 0.11], ["Ga", 0.3333, 0.1667, 0.11], ["Ga", 0.5, 0.5, 0.11], ["Ga", 0.6667, 0.8333, 0.11], ["Ga", 0.5, 0.0, 0.11], ["Ga", 0.6667, 0.3333, 0.11], ["Ga", 0.8333, 0.6667, 0.11], ["Ga", 0.8333, 0.1667, 0.11], ["N", 0.1667, 0.6667, 0.1236], ["N", 0.3333, 1.0, 0.1236], ["N", 0.1667, 0.1667, 0.1236], ["N", 0.3333, 0.5, 0.1236], ["N", 0.5, 0.8333, 0.1236], ["N", 0.5, 0.3333, 0.1236], ["N", 0.6667, 0.6667, 0.1236], ["N", 0.8333, 1.0, 0.1236], ["N", 0.6667, 0.1667, 0.1236], ["N", 0.8333, 0.5, 0.1236], ["N", 0.0, 0.8333, 0.1236], ["N", 1.0, 0.3333, 0.1236], ["Ga", 0.1667, 0.6667, 0.1651], ["Ga", 0.3333, 1.0, 0.1651], ["Ga", 0.1667, 0.1667, 0.1651], ["Ga", 0.3333, 0.5, 0.1651], ["Ga", 0.5, 0.8333, 0.1651], ["Ga", 0.5, 0.3333, 0.1651], ["Ga", 0.6667, 0.6667, 0.1651], ["Ga", 0.8333, 1.0, 0.1651], ["Ga", 0.6667, 0.1667, 0.1651], ["Ga", 0.8333, 0.5, 0.1651], ["Ga", 0.0, 0.8333, 0.1651], ["Ga", 1.0, 0.3333, 0.1651], ["N", 0.0, 0.5, 0.1786], ["N", 0.1667, 0.8333, 0.1786], ["N", 0.0, 0.0, 0.1786], ["N", 0.1667, 0.3333, 0.1786], ["N", 0.3333, 0.6667, 0.1786], ["N", 0.3333, 0.1667, 0.1786], ["N", 0.5, 0.5, 0.1786], ["N", 0.6667, 0.8333, 0.1786], ["N", 0.5, 0.0, 0.1786], ["N", 0.6667, 0.3333, 0.1786], ["N", 0.8333, 0.6667, 0.1786], ["N", 0.8333, 0.1667, 0.1786], ["Ga", 0.0, 0.5, 0.2201], ["Ga", 0.1667, 0.8333, 0.2201], ["Ga", 0.0, 0.0, 0.2201], ["Ga", 0.1667, 0.3333, 0.2201], ["Ga", 0.3333, 0.6667, 0.2201], ["Ga", 0.3333, 0.1667, 0.2201], ["Ga", 0.5, 0.5, 0.2201], ["Ga", 0.6667, 0.8333, 0.2201], ["Ga", 0.5, 0.0, 0.2201], ["Ga", 0.6667, 0.3333, 0.2201], ["Ga", 0.8333, 0.6667, 0.2201], ["Ga", 0.8333, 0.1667, 0.2201], ["N", 0.1667, 0.6667, 0.2336], ["N", 0.3333, 1.0, 0.2336], ["N", 0.1667, 0.1667, 0.2336], ["N", 0.3333, 0.5, 0.2336], ["N", 0.5, 0.8333, 0.2336], ["N", 0.5, 0.3333, 0.2336], ["N", 0.6667, 0.6667, 0.2336], ["N", 0.8333, 1.0, 0.2336], ["N", 0.6667, 0.1667, 0.2336], ["N", 0.8333, 0.5, 0.2336], ["N", 0.0, 0.8333, 0.2336], ["N", 1.0, 0.3333, 0.2336], ["H", 0.3333, 1.0, 0.2552], ["H", 0.1667, 0.1667, 0.2552], ["H", 0.3333, 0.5, 0.2552], ["H", 0.5, 0.8333, 0.2552], ["H", 0.6667, 0.6667, 0.2552], ["H", 0.6667, 0.1667, 0.2552], ["H", 0.8333, 0.5, 0.2552], ["H", 0.0, 0.8333, 0.2552], ["H", 1.0, 0.3333, 0.2552], ["Si", 0.2577, 0.0319, 0.9401], ["N", 0.8848, 0.154, 0.7845], ["O", 0.9935, 0.6429, 0.8329], ["N", 0.0103, 0.6048, 0.8864], ["O", 0.3342, 0.6963, 0.9615], ["N", 0.4831, 0.5608, 0.8665], ["Si", 0.8018, 0.2436, 0.7848], ["Si", 0.0212, 0.7334, 0.6453], ["N", 0.8967, 0.9975, 0.91], ["Si", 0.072, 0.744, 0.862], ["Si", 0.6648, 0.4695, 0.708], ["O", 0.2853, 0.0827, 0.7612], ["O", 0.7736, 0.3431, 0.87], ["Si", 0.2488, 0.0915, 0.7291], ["O", 0.4886, 0.0994, 0.8677], ["N", 0.3064, 0.4369, 0.6795], ["N", 0.9858, 0.8359, 0.8709], ["Si", 0.2484, 0.5344, 0.7996], ["Si", 0.8196, 0.7476, 0.8577], ["O", 0.1774, 0.3483, 0.96], ["Si", 0.7401, 0.6884, 0.9396], ["N", 0.6242, 0.288, 0.6347], ["Si", 0.7928, 0.9909, 0.8819], ["Si", 0.4146, 0.1745, 0.8869], ["Si", 0.5259, 0.7827, 0.7935], ["Si", 0.4872, 0.9988, 0.7992], ["O", 0.5081, 0.3434, 0.8874], ["Si", 0.7986, 0.3628, 0.724], ["O", 0.5834, 0.5293, 0.7254], ["O", 0.3013, 0.1576, 0.9627], ["O", 0.1594, 0.8564, 0.6291], ["La", 0.4519, 0.4674, 0.7642], ["N", 0.0234, 0.4203, 0.8488], ["O", 0.4948, 0.9747, 0.9637], ["O", 0.408, 0.1207, 0.9191], ["La", 0.8623, 0.9953, 0.75], ["O", 0.1897, 0.3564, 0.6304], ["Si", 0.9921, 0.9064, 0.9049], ["O", 0.5186, 0.9993, 0.6303], ["O", 0.2114, 0.3166, 0.8645], ["O", 0.696, 0.8733, 0.636], ["O", 0.4143, 0.9272, 0.7684], ["O", 0.8118, 0.3304, 0.7565], ["O", 0.723, 0.818, 0.9551], ["O", 0.6577, 0.493, 0.6739], ["O", 0.8278, 0.7969, 0.7694], ["O", 0.4156, 0.2885, 0.7965], ["Si", 0.3377, 0.4754, 0.645], ["Si", 0.5754, 0.5187, 0.8867], ["La", 0.1342, 0.2506, 0.9202], ["O", 0.6818, 0.5238, 0.7916], ["Si", 0.9947, 0.5046, 0.8216], ["O", 0.5802, 0.0918, 0.6776], ["Si", 0.8025, 0.47, 0.9523], ["O", 0.8299, 0.7521, 0.824], ["La", 0.4903, 0.7996, 0.6708], ["O", 0.6075, 0.8697, 0.7635], ["O", 0.3018, 0.557, 0.8321], ["O", 0.1451, 0.0738, 0.8057], ["O", 0.8869, 0.7625, 0.9226], ["N", 0.2248, 0.8778, 0.9564], ["O", 0.631, 0.1576, 0.7945], ["N", 0.6191, 0.2952, 0.7152], ["O", 0.2822, 0.7962, 0.6752], ["Si", 0.3306, 0.0053, 0.8493], ["N", 0.2549, 0.5608, 0.8878], ["N", 0.8631, 0.1293, 0.8598], ["Si", 0.8314, 0.5008, 0.8867], ["O", 0.7439, 0.8374, 0.8667], ["N", 0.0144, 0.5705, 0.6404], ["O", 0.3756, 0.6539, 0.7803], ["O", 0.957, 0.5073, 0.9617], ["La", 0.0591, 0.2021, 0.8233], ["O", 0.5901, 0.052, 0.7291], ["Si", 0.6388, 0.1431, 0.6452], ["N", 0.1473, 0.0257, 0.9158], ["Si", 0.8909, 0.2861, 0.8677], ["N", 0.2443, 0.8388, 0.8582], ["N", 0.5151, 0.8855, 0.8177], ["O", 0.4175, 0.2624, 0.6712], ["Si", 0.8394, 0.01, 0.6492], ["N", 0.3776, 0.0489, 0.8146], ["O", 0.8909, 0.3249, 0.7038], ["La", 0.4455, 0.7946, 0.8728], ["O", 0.685, 0.315, 0.964], ["N", 0.7557, 0.5879, 0.9643], ["O", 0.9878, 0.0111, 0.9625], ["O", 0.2854, 0.1147, 0.8639], ["O", 0.8271, 0.5229, 0.7181], ["N", 0.3833, 0.6365, 0.634], ["Si", 0.7468, 0.6921, 0.7948], ["N", 0.8035, 0.1061, 0.9567], ["Si", 0.5276, 0.1241, 0.7075], ["Si", 0.23, 0.8939, 0.6861], ["O", 0.475, 0.4439, 0.6322], ["O", 0.2235, 0.3876, 0.788], ["O", 0.1106, 0.55, 0.7969], ["O", 0.6099, 0.5914, 0.9185], ["Si", 0.0262, 0.9867, 0.6868], ["O", 0.596, 0.6876, 0.7997], ["O", 0.7746, 0.4435, 0.9183], ["O", 0.0787, 0.0054, 0.7224], ["Si", 0.4985, 0.8972, 0.7434], ["N", 0.8718, 0.9816, 0.6834], ["O", 0.3057, 0.2574, 0.7215], ["O", 0.653, 0.9747, 0.8955], ["O", 0.9769, 0.3483, 0.8988], ["N", 0.7394, 0.5729, 0.8708], ["N", 0.8049, 0.1559, 0.6398], ["Si", 0.5515, 0.3711, 0.6526], ["O", 0.9759, 0.0419, 0.6305], ["O", 0.8439, 0.3782, 0.8087], ["N", 0.0643, 0.8504, 0.678], ["O", 0.4016, 0.8669, 0.9158], ["O", 0.875, 0.7153, 0.6332], ["N", 0.3371, 0.0314, 0.7077], ["La", 0.0274, 0.3942, 0.6652], ["Si", 0.8493, 0.9899, 0.9463], ["Si", 0.089, 0.5047, 0.883], ["O", 0.4378, 0.7827, 0.7196], ["Si", 0.2977, 0.1217, 0.7948], ["O", 0.1551, 0.141, 0.6768], ["Si", 0.3537, 0.8387, 0.948], ["La", 0.6332, 0.122, 0.9277], ["Si", 0.3104, 0.4838, 0.8631], ["Si", 0.2949, 0.2839, 0.6867], ["La", 0.6129, 0.3455, 0.8247]]}, "definitions": "The barrier for holes is the channel's valence edge less the insulator's, and that for electrons is the insulator's conduction edge less the channel's. By our own rule, the glass's valence edge passes over one filled level for every 20 anions, which in oxides usually puts it 0.2 to 0.7 eV under the highest, and with nitrogen can put it further. Its conduction edge passes over up to as many empty levels that are spread over fewer than ten atoms.", "run_times": ["r²SCAN and HSE06 on the channel's crystal (4 atoms): 11 s on 16 vCPUs (Intel Xeon).", "melt, quench and vibrations of the glass with PET-MAD, 6 runs (114 atoms): 2,198 to 2,307 s each on 4 vCPUs (AMD EPYC).", "r²SCAN relaxation of the glass in the DFT code, 6 runs (114 atoms): 199 to 964 s each on 16 vCPUs (AMD EPYC, Intel Xeon).", "levels of the glass in the DFT code, once with HSE06 and twice with dielectric-dependent PBE0, 6 runs (114 atoms): 216 to 518 s each on 16 vCPUs (AMD EPYC, Intel Xeon).", "melt and quench of the insulator on the channel with PET-MAD, 10 runs (295 atoms): 745 to 1,909 s each on 16 vCPUs (AMD EPYC, Intel Xeon).", "r²SCAN relaxation of the stack in the DFT code, 10 runs (385 atoms): 384 to 1,201 s each on 16 vCPUs (AMD EPYC, Intel Xeon)."]}